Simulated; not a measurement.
{"material": "Cu on GaAs(001)", "family": "semiconductors under one contact", "design": {"semiconductor": "GaAs", "face": "(001)", "contact": "Cu"}, "name": "Cu on GaAs(001)", "semiconductor": "GaAs", "semiconductor_face": "(001)", "contact": "Cu", "contact_structure": "fcc", "contact_space_group": "Fm-3m", "spin": "none, so any magnetic order is left out", "terminating_element": null, "segregated_element": null, "method": "Periodic cells of alternating semiconductor and contact, each with two interfaces and its own orientation of the contact, which takes the strain. The learned potential PET-MAD chose each cell's endings and arrangement. Our DFT code then relaxed all but the semiconductor's middle in r²SCAN (PAW, 480 eV). A barrier joins r²SCAN's Fermi level to the bulk's HSE06 band edges through the electrostatic potential in that middle, with spin–orbit coupling in the valence edge. It and the interface energy are means of the cell's two interfaces. The interface energy is against the bulk semiconductor and the strained contact, whose strain energy is the learned potential's, at the chemical potentials given, and against the pure element for any added atoms. A relaxation has settled once its forces are under 0.12 eV/Å and the next step promises under 0.03 eV, or once they are under 0.35 eV/Å and two steps have gained under 0.03 eV.", "check_against_measurements": {"summary": "The calculated electron barriers were compared with 84 published values, for cleanly laid metals and a few silicides on 16 semiconductors, and their difference between two semiconductors under one contact was 0.42 eV off (root mean square), or 0.38 eV without two partly finished cases. Diamond, SiC, GaN and ZnO were then set aside, as their barriers had been 0.6 to 1.2 eV off in separate checks of changing the contact, and on the other eleven it was 0.30 eV off, against 0.58 eV for predicting none, with barriers that were 0.16 eV too low on average, and nearly 0.4 eV on ZnS, ZnTe and CdTe. The difference between two contacts on one III–V crystal was worse than predicting none, and so was that between two nitrides or other such compounds on Si or Ge. On Ge, counting a later comparison, six of the seven contacts that were calculated under 0.35 eV measure 0.49 to 0.60. The ordered alloys, InAs, GaSb, AlSb, AlP, BP, BAs, BeTe, CdSe, the polar faces of CdS, compound contacts on any of these but Si and Ge, hole barriers, interface energies and the effect of changing the face are unchecked.", "properties": {"electron barrier": {"bar": "missed, with an error in a change of 0.42 eV, against a bar of 0.40 and 1.50 for predicting no change, once two partly finished cases are counted", "least_change_taken_as_resolved": "0.45 eV"}}, "failed": {"a barrier's change between two contacts on one III–V crystal": "an error in a change of 0.22 eV, against a bar of 0.40 and 0.17 for predicting no change", "a barrier's change between two nitrides or other such compounds on Si or Ge": "an error in a change of 0.36 eV, against a bar of 0.40 and 0.26 for predicting no change"}}, "notes": ["arsenic's chemical potential is against its layers as r²SCAN relaxed them, which lie much further apart than in grey arsenic", "every interface is clean and at 0 K; the search lets the outer 3 to 4 Å of each crystal mix, which for a reactive metal can take up most or all of the contact, as that may be only 11 Å thick", "the search is short and can miss the lowest arrangement, and the barriers have no image lowering or band bending", "VASP supplied the band edges' small steps from the k-mesh to the true extrema, and the spin–orbit shift", "the k-mesh is shifted to leave out the zone's centre, so states at a band's very edge aren't sampled; a negative barrier means that the Fermi level lies in the band, and its size is rough"], "caution": "Some of these results are doubtful; see the notes after them.", "electron_barrier_eV": 0.7, "hole_barrier_eV": 0.52, "hse06_band_gap_eV": 1.23, "interface_energy_J_per_m2": 1.27, "values_are": "means over the cells", "cells_without_a_result": 0, "barrier_standard_error_eV": 0.07, "barrier_standard_error_is": "from the 0.14 eV by which such a contact's cells usually scatter", "chemical_potentials_against_the_elements_eV": {"Ga": -0.45, "As": -0.45, "Cu": 0.0}, "cells": [{"contact_face": "(100)", "contact_strains_percent": [0.3, 0.3], "area_angstrom2": 64.3, "formula": "As36Cu83Ga32", "electron_barrier_eV": 0.77, "hole_barrier_eV": 0.45, "interface_energy_J_per_m2": 1.29, "rough_electron_barriers_at_the_semiconductors_upper_and_lower_faces_from_the_field_in_its_middle_eV": [0.71, 0.83], "k_mesh": [4, 4, 1], "largest_force_eV_per_angstrom": 0.036, "relaxation_settled": true, "thickest_mixed_layer_angstrom": 0.0, "contact_atoms": 83, "contact_atoms_over_3.6_angstrom_from_the_semiconductors": 60, "structure_from_the_learned_potential": {"lattice_angstrom": [[8.019, 0.0, 0.0], [0.0, 8.019, 0.0], [0.415, 2.497, 39.263]], "species": ["Cu", "Cu", "Cu", "Cu", "Cu", "Cu", "Cu", "Cu", "Cu", "Cu", "Cu", "Cu", "Cu", "Cu", "Cu", "Cu", "Cu", "Cu", "Cu", "Cu", "Cu", "Cu", "As", "As", "As", "As", "Ga", "Ga", "Ga", "Ga", "As", "As", "As", "As", "Ga", "Ga", "Ga", "Ga", "As", "As", "As", "As", "Ga", "Ga", "Ga", "Ga", "As", "As", "As", "As", "Ga", "Ga", "Ga", "Ga", "As", "As", "As", "As", "Ga", "Ga", "Ga", "Ga", "As", "As", "As", "As", "Ga", "Ga", "Ga", "Ga", "As", "As", "As", "As", "Ga", "Ga", "Ga", "Ga", "As", "As", "As", "As", "Ga", "Ga", "Ga", "Ga", "As", "As", "As", "As", "Cu", "Cu", "Cu", "Cu", "Cu", "Cu", "Cu", "Cu", "Cu", "Cu", "Cu", "Cu", "Cu", "Cu", "Cu", "Cu", "Cu", "Cu", "Cu", "Cu", "Cu", "Cu", "Cu", "Cu", "Cu", "Cu", "Cu", "Cu", "Cu", "Cu", "Cu", "Cu", "Cu", "Cu", "Cu", "Cu", "Cu", "Cu", "Cu", "Cu", "Cu", "Cu", "Cu", "Cu", "Cu", "Cu", "Cu", "Cu", "Cu", "Cu", "Cu", "Cu", "Cu", "Cu", "Cu", "Cu", "Cu", "Cu", "Cu", "Cu", "Cu"], "cartesian_positions_angstrom": [[8.029, 4.003, -15.274], [4.02, 8.012, -15.276], [0.814, 1.56, -15.233], [4.826, 5.571, -15.234], [7.226, 6.445, -15.235], [5.611, 3.216, -15.218], [3.216, 2.434, -15.235], [1.603, 7.224, -15.219], [2.429, 4.79, -15.218], [6.437, 0.781, -15.219], [0.821, 5.6, -13.523], [4.828, 1.59, -13.524], [7.221, 2.404, -13.523], [3.214, 6.413, -13.523], [6.432, 4.81, -13.489], [2.422, 0.798, -13.49], [5.62, 7.207, -13.49], [1.609, 3.194, -13.49], [4.02, 4.002, -13.225], [8.03, 8.012, -13.226], [8.027, 4.0, -11.764], [4.017, 8.009, -11.764], [4.022, 5.699, -11.38], [0.014, 1.69, -11.381], [4.002, 2.301, -11.383], [8.01, 6.311, -11.384], [6.017, 1.998, -9.946], [2.006, 6.008, -9.946], [6.017, 6.009, -9.953], [2.008, 1.999, -9.953], [1.973, 4.001, -8.518], [5.982, 8.01, -8.518], [6.052, 4.005, -8.519], [2.043, 8.015, -8.518], [8.022, 8.018, -7.125], [4.013, 4.008, -7.125], [0.002, 4.008, -7.065], [4.012, -0.002, -7.064], [4.01, 6.0, -5.673], [4.011, 2.015, -5.673], [8.021, 6.024, -5.674], [8.02, 1.99, -5.674], [6.015, 2.005, -4.253], [6.015, 6.015, -4.253], [2.005, 2.005, -4.253], [2.005, 6.015, -4.253], [6.015, 4.01, -2.835], [6.015, 0.0, -2.835], [2.005, 4.01, -2.835], [2.005, 0.0, -2.835], [0.0, 0.0, -1.418], [0.0, 4.01, -1.418], [4.01, 0.0, -1.418], [4.01, 4.01, -1.418], [0.0, 2.005, 0.0], [0.0, 6.015, 0.0], [4.01, 2.005, 0.0], [4.01, 6.015, 0.0], [2.005, 6.015, 1.418], [2.005, 2.005, 1.418], [6.015, 6.015, 1.418], [6.015, 2.005, 1.418], [2.005, 0.0, 2.835], [2.005, 4.01, 2.835], [6.015, 0.0, 2.835], [6.015, 4.01, 2.835], [4.01, 4.01, 4.253], [4.01, 0.0, 4.253], [8.019, 4.01, 4.253], [8.019, 0.0, 4.253], [4.016, 6.016, 5.686], [3.992, 2.004, 5.663], [8.007, 6.01, 5.676], [8.031, 2.004, 5.67], [6.007, 2.01, 7.045], [1.995, 6.021, 7.08], [2.007, 1.998, 7.118], [6.019, 6.013, 7.127], [6.035, 0.048, 8.5], [2.019, 4.03, 8.517], [6.004, 3.963, 8.516], [1.992, 7.997, 8.54], [4.038, 8.005, 9.906], [0.002, 4.016, 9.914], [4.012, 3.939, 9.972], [-0.015, 0.091, 9.981], [7.689, 6.033, 11.281], [3.768, 1.905, 11.367], [4.301, 6.01, 11.372], [0.206, 2.117, 11.495], [1.976, 5.773, 11.654], [2.04, 1.729, 13.093], [6.038, 5.738, 13.138], [6.827, 3.226, 13.28], [5.21, 0.154, 13.303], [1.191, 4.087, 13.34], [2.845, 7.315, 13.354], [3.606, 4.87, 13.396], [7.612, 0.846, 13.4], [4.483, 2.51, 13.451], [0.438, 6.508, 13.452], [5.266, 4.122, 15.087], [1.254, 0.114, 15.096], [7.593, 4.873, 15.092], [3.601, 0.888, 15.108], [6.808, 7.301, 15.104], [4.466, 6.517, 15.102], [0.445, 2.488, 15.11], [2.807, 3.288, 15.111], [2.026, 5.686, 15.143], [6.045, 1.681, 15.156], [0.414, 6.501, 16.872], [6.037, 5.703, 16.902], [3.642, 4.9, 16.888], [1.212, 4.097, 16.903], [7.65, 0.883, 16.899], [5.226, 8.108, 16.913], [2.834, 7.298, 16.897], [6.843, 3.289, 16.906], [4.43, 2.499, 16.885], [2.029, 1.695, 16.903], [6.842, 7.303, 18.677], [4.431, 6.5, 18.687], [2.025, 5.7, 18.671], [7.64, 4.902, 18.681], [6.036, 1.69, 18.679], [3.628, 0.892, 18.679], [1.228, 8.098, 18.672], [5.237, 4.094, 18.675], [2.831, 3.299, 18.674], [0.425, 2.489, 18.687], [5.233, 8.105, 20.454], [2.825, 7.302, 20.462], [0.425, 6.501, 20.462], [6.041, 5.698, 20.463], [4.433, 2.492, 20.461], [2.032, 1.688, 20.461], [7.645, 0.884, 20.455], [3.633, 4.896, 20.456], [1.224, 4.096, 20.455], [6.836, 3.294, 20.462], [3.631, 0.878, 22.25], [1.23, 8.112, 22.251], [6.843, 7.307, 22.233], [4.434, 6.5, 22.234], [2.832, 3.297, 22.233], [0.425, 2.49, 22.234], [6.037, 1.683, 22.232], [2.026, 5.692, 22.235], [7.64, 4.888, 22.251], [5.239, 4.102, 22.25]]}, "structure_relaxed_in_r2scan": {"lattice_angstrom": [[8.019, 0.0, 0.0], [0.0, 8.019, 0.0], [0.394, 2.517, 39.42]], "species": ["Cu", "Cu", "Cu", "Cu", "Cu", "Cu", "Cu", "Cu", "Cu", "Cu", "Cu", "Cu", "Cu", "Cu", "Cu", "Cu", "Cu", "Cu", "Cu", "Cu", "Cu", "Cu", "As", "As", "As", "As", "Ga", "Ga", "Ga", "Ga", "As", "As", "As", "As", "Ga", "Ga", "Ga", "Ga", "As", "As", "As", "As", "Ga", "Ga", "Ga", "Ga", "As", "As", "As", "As", "Ga", "Ga", "Ga", "Ga", "As", "As", "As", "As", "Ga", "Ga", "Ga", "Ga", "As", "As", "As", "As", "Ga", "Ga", "Ga", "Ga", "As", "As", "As", "As", "Ga", "Ga", "Ga", "Ga", "As", "As", "As", "As", "Ga", "Ga", "Ga", "Ga", "As", "As", "As", "As", "Cu", "Cu", "Cu", "Cu", "Cu", "Cu", "Cu", "Cu", "Cu", "Cu", "Cu", "Cu", "Cu", "Cu", "Cu", "Cu", "Cu", "Cu", "Cu", "Cu", "Cu", "Cu", "Cu", "Cu", "Cu", "Cu", "Cu", "Cu", "Cu", "Cu", "Cu", "Cu", "Cu", "Cu", "Cu", "Cu", "Cu", "Cu", "Cu", "Cu", "Cu", "Cu", "Cu", "Cu", "Cu", "Cu", "Cu", "Cu", "Cu", "Cu", "Cu", "Cu", "Cu", "Cu", "Cu", "Cu", "Cu", "Cu", "Cu", "Cu", "Cu"], "cartesian_positions_angstrom": [[8.044, 3.999, -15.295], [4.034, 8.008, -15.295], [0.829, 1.55, -15.253], [4.839, 5.56, -15.252], [7.228, 6.439, -15.248], [5.621, 3.205, -15.235], [3.219, 2.428, -15.248], [1.612, 7.214, -15.239], [2.435, 4.79, -15.24], [6.444, 0.781, -15.241], [0.826, 5.596, -13.529], [4.836, 1.587, -13.529], [7.234, 2.4, -13.535], [3.224, 6.41, -13.536], [6.434, 4.809, -13.49], [2.423, 0.797, -13.49], [5.633, 7.2, -13.489], [1.62, 3.188, -13.491], [4.027, 4.0, -13.235], [8.039, 8.011, -13.236], [8.03, 4.0, -11.766], [4.02, 8.009, -11.766], [4.005, 5.71, -11.382], [0.002, 1.701, -11.382], [3.996, 2.293, -11.392], [8.002, 6.303, -11.394], [6.011, 2.007, -9.952], [1.997, 6.016, -9.951], [6.006, 6.017, -9.958], [2.001, 2.006, -9.956], [1.968, 4.009, -8.511], [5.978, 8.019, -8.513], [6.044, 4.013, -8.512], [2.034, 8.022, -8.512], [8.017, 8.02, -7.123], [4.007, 4.01, -7.123], [-0.003, 4.009, -7.061], [4.007, -0.001, -7.062], [4.008, 6.0, -5.67], [4.01, 2.019, -5.672], [8.019, 6.029, -5.671], [8.018, 1.99, -5.671], [6.015, 2.005, -4.253], [6.015, 6.015, -4.253], [2.005, 2.005, -4.253], [2.005, 6.015, -4.253], [6.015, 4.01, -2.835], [6.015, 0.0, -2.835], [2.005, 4.01, -2.835], [2.005, 0.0, -2.835], [0.0, 0.0, -1.418], [0.0, 4.01, -1.418], [4.01, 0.0, -1.418], [4.01, 4.01, -1.418], [0.0, 2.005, 0.0], [0.0, 6.015, 0.0], [4.01, 2.005, 0.0], [4.01, 6.015, 0.0], [2.005, 6.015, 1.418], [2.005, 2.005, 1.418], [6.015, 6.015, 1.418], [6.015, 2.005, 1.418], [2.005, 0.0, 2.835], [2.005, 4.01, 2.835], [6.015, 0.0, 2.835], [6.015, 4.01, 2.835], [4.01, 4.01, 4.253], [4.01, 0.0, 4.253], [8.019, 4.01, 4.253], [8.019, 0.0, 4.253], [4.02, 6.019, 5.682], [3.992, 2.002, 5.654], [8.009, 6.009, 5.67], [8.036, 2.003, 5.662], [6.008, 1.998, 7.028], [1.997, 6.013, 7.074], [2.011, 1.991, 7.105], [6.024, 6.006, 7.121], [6.041, 0.041, 8.485], [2.03, 4.016, 8.499], [6.006, 3.95, 8.487], [1.989, 7.998, 8.52], [4.035, 7.981, 9.886], [0.003, 4.002, 9.886], [4.027, 3.914, 9.96], [-0.008, 0.096, 9.98], [7.704, 6.021, 11.255], [3.803, 1.875, 11.352], [4.307, 5.986, 11.345], [0.206, 2.127, 11.477], [1.986, 5.789, 11.613], [2.047, 1.719, 13.06], [6.039, 5.742, 13.105], [6.82, 3.229, 13.23], [5.215, 0.165, 13.251], [1.207, 4.085, 13.296], [2.842, 7.319, 13.317], [3.604, 4.883, 13.37], [7.604, 0.845, 13.361], [4.485, 2.518, 13.427], [0.444, 6.501, 13.423], [5.268, 4.125, 15.054], [1.25, 0.113, 15.066], [7.591, 4.869, 15.055], [3.594, 0.887, 15.077], [6.814, 7.303, 15.076], [4.47, 6.526, 15.061], [0.452, 2.491, 15.066], [2.813, 3.295, 15.09], [2.027, 5.687, 15.128], [6.046, 1.684, 15.129], [0.414, 6.501, 16.875], [6.034, 5.707, 16.892], [3.648, 4.905, 16.887], [1.21, 4.098, 16.902], [7.653, 0.888, 16.894], [5.226, 8.111, 16.908], [2.837, 7.3, 16.892], [6.845, 3.291, 16.896], [4.428, 2.498, 16.88], [2.023, 1.697, 16.896], [6.837, 7.304, 18.692], [4.428, 6.504, 18.717], [2.027, 5.704, 18.698], [7.635, 4.905, 18.707], [6.038, 1.695, 18.705], [3.626, 0.897, 18.709], [1.232, 8.104, 18.694], [5.241, 4.096, 18.695], [2.824, 3.3, 18.691], [0.418, 2.493, 18.721], [5.229, 8.114, 20.515], [2.825, 7.309, 20.53], [0.421, 6.509, 20.507], [6.034, 5.704, 20.526], [4.43, 2.502, 20.507], [2.025, 1.695, 20.522], [7.642, 0.883, 20.506], [3.632, 4.896, 20.507], [1.218, 4.105, 20.514], [6.834, 3.3, 20.531], [3.628, 0.892, 22.346], [1.219, 8.122, 22.343], [6.835, 7.312, 22.328], [4.426, 6.508, 22.332], [2.825, 3.303, 22.326], [0.416, 2.498, 22.33], [6.032, 1.693, 22.324], [2.022, 5.703, 22.325], [7.637, 4.902, 22.346], [5.228, 4.113, 22.346]]}}, {"contact_face": "(111)", "contact_strains_percent": [0.3, -3.5], "area_angstrom2": 80.4, "formula": "As45Cu107Ga40", "electron_barrier_eV": 0.64, "hole_barrier_eV": 0.59, "interface_energy_J_per_m2": 1.19, "k_mesh": [4, 4, 1], "largest_force_eV_per_angstrom": 0.055, "relaxation_settled": true, "thickest_mixed_layer_angstrom": 0.0, "contact_atoms": 107, "contact_atoms_over_3.6_angstrom_from_the_semiconductors": 75, "structure_from_the_learned_potential": {"lattice_angstrom": [[4.01, 8.019, 0.0], [-8.019, 4.01, 0.0], [0.91, 3.019, 39.362]], "species": ["Cu", "Cu", "Cu", "Cu", "Cu", "Cu", "Cu", "Cu", "Cu", "Cu", "Cu", "Cu", "Cu", "Cu", "Cu", "Cu", "Cu", "Cu", "Cu", "Cu", "Cu", "Cu", "Cu", "Cu", "Cu", "Cu", "Cu", "Cu", "Cu", "Cu", "As", "Cu", "As", "As", "As", "As", "Ga", "Ga", "Ga", "Ga", "Ga", "As", "As", "As", "As", "As", "Ga", "Ga", "Ga", "Ga", "Ga", "As", "As", "As", "As", "As", "Ga", "Ga", "Ga", "Ga", "Ga", "As", "As", "As", "As", "As", "Ga", "Ga", "Ga", "Ga", "Ga", "As", "As", "As", "As", "As", "Ga", "Ga", "Ga", "Ga", "Ga", "As", "As", "As", "As", "As", "Ga", "Ga", "Ga", "Ga", "Ga", "As", "As", "As", "As", "As", "Ga", "Ga", "Ga", "Ga", "Ga", "As", "As", "As", "As", "As", "Ga", "Ga", "Ga", "Ga", "Ga", "As", "As", "As", "As", "As", "Cu", "Cu", "Cu", "Cu", "Cu", "Cu", "Cu", "Cu", "Cu", "Cu", "Cu", "Cu", "Cu", "Cu", "Cu", "Cu", "Cu", "Cu", "Cu", "Cu", "Cu", "Cu", "Cu", "Cu", "Cu", "Cu", "Cu", "Cu", "Cu", "Cu", "Cu", "Cu", "Cu", "Cu", "Cu", "Cu", "Cu", "Cu", "Cu", "Cu", "Cu", "Cu", "Cu", "Cu", "Cu", "Cu", "Cu", "Cu", "Cu", "Cu", "Cu", "Cu", "Cu", "Cu", "Cu", "Cu", "Cu", "Cu", "Cu", "Cu", "Cu", "Cu", "Cu", "Cu", "Cu", "Cu", "Cu", "Cu", "Cu", "Cu", "Cu", "Cu", "Cu", "Cu", "Cu", "Cu"], "cartesian_positions_angstrom": [[-2.827, 6.284, -15.562], [-4.174, 10.306, -15.557], [-0.422, 7.097, -15.545], [-5.259, 5.474, -15.544], [-4.708, 7.884, -15.553], [0.104, 9.494, -15.526], [-7.658, 4.679, -15.527], [0.908, 3.084, -15.523], [-2.292, 8.694, -15.523], [1.45, 5.488, -15.511], [-3.377, 3.875, -15.502], [-0.962, 4.684, -15.485], [-1.505, 2.286, -15.484], [1.98, 7.905, -15.466], [-5.79, 3.086, -15.461], [-4.251, 6.502, -13.543], [-3.71, 8.927, -13.525], [-6.655, 5.691, -13.475], [0.03, 5.721, -13.465], [-1.864, 7.3, -13.482], [-2.389, 4.887, -13.446], [2.445, 6.515, -13.444], [-1.301, 9.726, -13.43], [1.903, 4.099, -13.449], [-0.498, 3.353, -13.411], [0.556, 8.102, -13.417], [-2.923, 2.476, -13.409], [-4.779, 4.1, -13.403], [-1.02, 0.897, -13.39], [-3.189, 11.33, -13.385], [-0.034, 2.106, -11.457], [-4.145, 7.735, -11.443], [-3.987, 5.396, -11.379], [-4.015, 10.083, -11.373], [0.002, 9.396, -11.324], [0.008, 6.704, -11.313], [-6.047, 5.974, -10.025], [-2.024, 6.059, -9.966], [-1.965, 1.947, -9.942], [2.01, 6.132, -9.912], [-2.024, 9.965, -9.91], [1.999, 4.016, -8.611], [-1.977, 4.006, -8.582], [-5.998, 3.999, -8.542], [-2.063, 7.999, -8.458], [2.048, 8.047, -8.419], [0.012, 3.991, -7.131], [-3.986, 4.02, -7.126], [-4.071, 8.022, -7.079], [-0.012, 8.018, -7.065], [-7.966, 4.001, -7.048], [-4.011, 2.021, -5.68], [-4.02, 6.009, -5.681], [-4.013, 10.014, -5.656], [0.016, 2.012, -5.672], [0.001, 5.992, -5.685], [2.005, 6.015, -4.253], [-2.005, 2.005, -4.253], [-2.005, 6.015, -4.253], [-2.005, 10.024, -4.253], [-6.015, 6.015, -4.253], [2.005, 8.019, -2.835], [-2.005, 4.01, -2.835], [-2.005, 8.019, -2.835], [-6.015, 4.01, -2.835], [2.005, 4.01, -2.835], [-4.01, 8.019, -1.418], [4.01, 8.019, -1.418], [0.0, 4.01, -1.418], [0.0, 8.019, -1.418], [-4.01, 4.01, -1.418], [-4.01, 10.024, 0.0], [0.0, 2.005, 0.0], [0.0, 6.015, 0.0], [-4.01, 2.005, 0.0], [-4.01, 6.015, 0.0], [-2.005, 6.015, 1.418], [-2.005, 10.024, 1.418], [-6.015, 6.015, 1.418], [2.005, 6.015, 1.418], [-2.005, 2.005, 1.418], [-2.005, 8.019, 2.835], [-6.015, 4.01, 2.835], [2.005, 4.01, 2.835], [2.005, 8.019, 2.835], [-2.005, 4.01, 2.835], [0.0, 4.01, 4.253], [0.0, 8.019, 4.253], [-4.01, 4.01, 4.253], [-4.01, 8.019, 4.253], [0.0, 0.0, 4.253], [0.015, 6.019, 5.682], [-4.017, 2.005, 5.653], [-4.026, 6.014, 5.686], [-4.016, 10.035, 5.679], [0.004, 1.99, 5.676], [-2.019, 1.958, 7.056], [-2.0, 10.081, 7.068], [-2.003, 6.029, 7.074], [2.015, 6.012, 7.125], [-6.029, 6.013, 7.125], [-1.977, 3.968, 8.433], [-2.023, 8.082, 8.467], [-6.027, 8.012, 8.567], [1.988, 8.017, 8.561], [-6.005, 4.013, 8.586], [-3.911, 4.005, 9.904], [-0.069, 8.033, 9.94], [-3.987, 8.054, 9.946], [-0.051, 3.954, 9.952], [-0.019, 0.036, 10.008], [-0.677, 5.982, 11.32], [-3.395, 6.025, 11.332], [-4.56, 10.023, 11.38], [-3.879, 2.025, 11.391], [0.3, 2.023, 11.438], [-2.213, 10.054, 11.469], [-0.199, 4.161, 13.342], [-6.328, 6.58, 13.334], [-6.893, 4.19, 13.373], [2.195, 4.986, 13.388], [-3.94, 7.384, 13.398], [-4.462, 4.998, 13.4], [-2.063, 5.783, 13.42], [-2.622, 3.354, 13.422], [0.309, 6.578, 13.438], [2.699, 7.378, 13.451], [-1.553, 8.225, 13.485], [0.851, 8.983, 13.488], [-0.803, 1.761, 13.478], [-5.023, 2.604, 13.52], [-3.446, 9.801, 13.543], [-5.37, 7.601, 15.434], [-1.612, 4.392, 15.459], [-5.892, 5.198, 15.455], [0.782, 5.19, 15.476], [1.299, 7.607, 15.493], [0.259, 2.797, 15.486], [-0.294, 0.382, 15.497], [-4.017, 3.616, 15.522], [-3.477, 6.009, 15.512], [-2.97, 8.41, 15.525], [-1.095, 6.81, 15.529], [-2.432, 10.832, 15.534], [-2.156, 1.995, 15.542], [-0.563, 9.221, 15.569], [-4.856, 10.01, 15.559], [1.245, 3.822, 17.568], [0.71, 1.414, 17.557], [-3.846, 11.043, 17.602], [-4.387, 8.626, 17.589], [-0.63, 5.426, 17.576], [-1.155, 3.027, 17.584], [2.304, 8.63, 17.593], [1.755, 6.23, 17.594], [-2.503, 7.037, 17.609], [-3.022, 4.631, 17.591], [-3.566, 2.23, 17.609], [-0.099, 7.838, 17.612], [-4.907, 6.229, 17.558], [-5.437, 3.832, 17.593], [-1.978, 9.442, 17.613], [-0.169, 4.053, 19.674], [-0.702, 1.643, 19.662], [2.761, 7.255, 19.675], [2.223, 4.847, 19.671], [-2.042, 5.656, 19.688], [-2.568, 3.251, 19.681], [0.902, 8.864, 19.687], [0.357, 6.457, 19.69], [-3.921, 7.254, 19.677], [-4.444, 4.856, 19.672], [-4.98, 2.448, 19.675], [-1.512, 8.061, 19.692], [-6.322, 6.449, 19.652], [-6.854, 4.05, 19.668], [-3.388, 9.659, 19.677], [-1.579, 4.277, 21.774], [-2.103, 1.873, 21.771], [1.357, 7.485, 21.774], [0.815, 5.077, 21.778], [-3.464, 5.879, 21.782], [-3.986, 3.473, 21.75], [-0.506, 9.082, 21.757], [-1.052, 6.683, 21.78], [-5.338, 7.47, 21.75], [-5.855, 5.076, 21.76], [-2.381, 10.689, 21.743], [-2.927, 8.278, 21.764], [0.281, 2.67, 21.75], [-0.248, 0.259, 21.746], [-4.8, 9.88, 21.743]]}, "structure_relaxed_in_r2scan": {"lattice_angstrom": [[4.01, 8.019, 0.0], [-8.019, 4.01, 0.0], [0.861, 3.089, 39.377]], "species": ["Cu", "Cu", "Cu", "Cu", "Cu", "Cu", "Cu", "Cu", "Cu", "Cu", "Cu", "Cu", "Cu", "Cu", "Cu", "Cu", "Cu", "Cu", "Cu", "Cu", "Cu", "Cu", "Cu", "Cu", "Cu", "Cu", "Cu", "Cu", "Cu", "Cu", "As", "Cu", "As", "As", "As", "As", "Ga", "Ga", "Ga", "Ga", "Ga", "As", "As", "As", "As", "As", "Ga", "Ga", "Ga", "Ga", "Ga", "As", "As", "As", "As", "As", "Ga", "Ga", "Ga", "Ga", "Ga", "As", "As", "As", "As", "As", "Ga", "Ga", "Ga", "Ga", "Ga", "As", "As", "As", "As", "As", "Ga", "Ga", "Ga", "Ga", "Ga", "As", "As", "As", "As", "As", "Ga", "Ga", "Ga", "Ga", "Ga", "As", "As", "As", "As", "As", "Ga", "Ga", "Ga", "Ga", "Ga", "As", "As", "As", "As", "As", "Ga", "Ga", "Ga", "Ga", "Ga", "As", "As", "As", "As", "As", "Cu", "Cu", "Cu", "Cu", "Cu", "Cu", "Cu", "Cu", "Cu", "Cu", "Cu", "Cu", "Cu", "Cu", "Cu", "Cu", "Cu", "Cu", "Cu", "Cu", "Cu", "Cu", "Cu", "Cu", "Cu", "Cu", "Cu", "Cu", "Cu", "Cu", "Cu", "Cu", "Cu", "Cu", "Cu", "Cu", "Cu", "Cu", "Cu", "Cu", "Cu", "Cu", "Cu", "Cu", "Cu", "Cu", "Cu", "Cu", "Cu", "Cu", "Cu", "Cu", "Cu", "Cu", "Cu", "Cu", "Cu", "Cu", "Cu", "Cu", "Cu", "Cu", "Cu", "Cu", "Cu", "Cu", "Cu", "Cu", "Cu", "Cu", "Cu", "Cu", "Cu", "Cu", "Cu", "Cu"], "cartesian_positions_angstrom": [[-2.805, 6.271, -15.566], [-4.163, 10.291, -15.552], [-0.408, 7.088, -15.551], [-5.245, 5.462, -15.554], [-4.685, 7.876, -15.57], [0.118, 9.48, -15.533], [-7.638, 4.663, -15.524], [0.92, 3.074, -15.528], [-2.278, 8.681, -15.53], [1.465, 5.478, -15.517], [-3.363, 3.866, -15.507], [-0.942, 4.674, -15.486], [-1.49, 2.272, -15.489], [1.995, 7.899, -15.48], [-5.778, 3.076, -15.47], [-4.24, 6.5, -13.562], [-3.697, 8.923, -13.519], [-6.64, 5.694, -13.468], [0.041, 5.724, -13.452], [-1.85, 7.302, -13.482], [-2.377, 4.89, -13.439], [2.45, 6.506, -13.446], [-1.294, 9.72, -13.439], [1.925, 4.098, -13.476], [-0.484, 3.362, -13.402], [0.582, 8.109, -13.432], [-2.91, 2.483, -13.422], [-4.776, 4.1, -13.404], [-1.014, 0.892, -13.395], [-3.181, 11.328, -13.362], [-0.05, 2.092, -11.457], [-4.17, 7.719, -11.448], [-4.004, 5.378, -11.378], [-4.021, 10.068, -11.356], [-0.016, 9.38, -11.3], [-0.019, 6.756, -11.287], [-6.051, 5.997, -10.033], [-2.054, 6.077, -9.959], [-1.98, 1.953, -9.94], [2.001, 6.146, -9.91], [-2.029, 9.974, -9.893], [1.977, 4.032, -8.592], [-1.987, 4.018, -8.569], [-6.007, 4.018, -8.532], [-2.07, 8.009, -8.432], [2.039, 8.059, -8.407], [-0.001, 3.997, -7.123], [-3.992, 4.027, -7.125], [-4.086, 8.027, -7.078], [-0.017, 8.021, -7.06], [-7.969, 4.004, -7.049], [-4.012, 2.026, -5.676], [-4.021, 6.012, -5.674], [-4.016, 10.018, -5.653], [0.011, 2.015, -5.666], [-0.001, 5.996, -5.675], [2.005, 6.015, -4.253], [-2.005, 2.005, -4.253], [-2.005, 6.015, -4.253], [-2.005, 10.024, -4.253], [-6.015, 6.015, -4.253], [2.005, 8.019, -2.835], [-2.005, 4.01, -2.835], [-2.005, 8.019, -2.835], [-6.015, 4.01, -2.835], [2.005, 4.01, -2.835], [-4.01, 8.019, -1.418], [4.01, 8.019, -1.418], [0.0, 4.01, -1.418], [0.0, 8.019, -1.418], [-4.01, 4.01, -1.418], [-4.01, 10.024, 0.0], [0.0, 2.005, 0.0], [0.0, 6.015, 0.0], [-4.01, 2.005, 0.0], [-4.01, 6.015, 0.0], [-2.005, 6.015, 1.418], [-2.005, 10.024, 1.418], [-6.015, 6.015, 1.418], [2.005, 6.015, 1.418], [-2.005, 2.005, 1.418], [-2.005, 8.019, 2.835], [-6.015, 4.01, 2.835], [2.005, 4.01, 2.835], [2.005, 8.019, 2.835], [-2.005, 4.01, 2.835], [0.0, 4.01, 4.253], [0.0, 8.019, 4.253], [-4.01, 4.01, 4.253], [-4.01, 8.019, 4.253], [0.0, 0.0, 4.253], [0.022, 6.017, 5.676], [-4.014, 2.005, 5.65], [-4.022, 6.012, 5.678], [-4.01, 10.034, 5.671], [0.006, 1.991, 5.668], [-2.016, 1.947, 7.055], [-1.996, 10.081, 7.071], [-1.997, 6.02, 7.068], [2.026, 6.007, 7.12], [-6.026, 6.009, 7.118], [-1.967, 3.96, 8.418], [-2.016, 8.07, 8.445], [-6.021, 8.008, 8.546], [2.003, 8.008, 8.551], [-5.997, 4.016, 8.574], [-3.898, 3.996, 9.901], [-0.062, 8.029, 9.93], [-3.977, 8.044, 9.935], [-0.045, 3.957, 9.944], [-0.006, 0.021, 10.027], [-0.685, 5.977, 11.299], [-3.369, 6.019, 11.31], [-4.572, 9.998, 11.38], [-3.889, 2.014, 11.375], [0.332, 2.032, 11.433], [-2.225, 10.035, 11.473], [-0.203, 4.144, 13.337], [-6.319, 6.569, 13.334], [-6.886, 4.168, 13.383], [2.196, 4.968, 13.379], [-3.932, 7.374, 13.395], [-4.463, 4.984, 13.395], [-2.061, 5.766, 13.428], [-2.613, 3.347, 13.414], [0.314, 6.563, 13.43], [2.709, 7.366, 13.434], [-1.547, 8.21, 13.475], [0.858, 8.97, 13.471], [-0.792, 1.749, 13.468], [-5.013, 2.593, 13.511], [-3.437, 9.786, 13.556], [-5.367, 7.591, 15.434], [-1.611, 4.38, 15.47], [-5.887, 5.19, 15.462], [0.781, 5.182, 15.481], [1.299, 7.595, 15.486], [0.259, 2.789, 15.484], [-0.294, 0.369, 15.491], [-4.017, 3.606, 15.516], [-3.476, 5.999, 15.516], [-2.97, 8.398, 15.534], [-1.097, 6.805, 15.525], [-2.428, 10.822, 15.541], [-2.152, 1.987, 15.541], [-0.561, 9.207, 15.559], [-4.855, 9.999, 15.555], [1.244, 3.826, 17.571], [0.709, 1.417, 17.547], [-3.85, 11.049, 17.602], [-4.387, 8.629, 17.595], [-0.631, 5.431, 17.583], [-1.158, 3.032, 17.594], [2.303, 8.633, 17.595], [1.759, 6.234, 17.592], [-2.502, 7.04, 17.612], [-3.026, 4.632, 17.587], [-3.57, 2.233, 17.6], [-0.099, 7.839, 17.61], [-4.91, 6.236, 17.566], [-5.439, 3.835, 17.603], [-1.976, 9.446, 17.616], [-0.17, 4.066, 19.682], [-0.706, 1.652, 19.661], [2.756, 7.262, 19.682], [2.22, 4.856, 19.675], [-2.05, 5.664, 19.693], [-2.578, 3.258, 19.684], [0.896, 8.877, 19.685], [0.355, 6.462, 19.691], [-3.923, 7.263, 19.683], [-4.447, 4.869, 19.673], [-4.982, 2.455, 19.68], [-1.512, 8.071, 19.693], [-6.335, 6.454, 19.664], [-6.863, 4.061, 19.668], [-3.393, 9.666, 19.68], [-1.593, 4.301, 21.773], [-2.117, 1.897, 21.773], [1.343, 7.512, 21.773], [0.807, 5.101, 21.788], [-3.476, 5.903, 21.792], [-4.003, 3.496, 21.754], [-0.518, 9.106, 21.771], [-1.062, 6.705, 21.784], [-5.35, 7.494, 21.752], [-5.871, 5.1, 21.768], [-2.391, 10.717, 21.739], [-2.936, 8.301, 21.769], [0.267, 2.694, 21.766], [-0.263, 0.284, 21.747], [-4.812, 9.907, 21.754]]}}, {"contact_face": "(100)", "contact_strains_percent": [-1.7, -1.7], "area_angstrom2": 80.4, "formula": "As40Cu104Ga38", "electron_barrier_eV": 0.7, "hole_barrier_eV": 0.53, "interface_energy_J_per_m2": 1.32, "k_mesh": [4, 4, 1], "largest_force_eV_per_angstrom": 0.031, "relaxation_settled": true, "thickest_mixed_layer_angstrom": 0.3, "contact_atoms": 104, "contact_atoms_over_3.6_angstrom_from_the_semiconductors": 74, "structure_from_the_learned_potential": {"lattice_angstrom": [[4.01, 8.019, 0.0], [-8.019, 4.01, 0.0], [-1.544, 0.713, 36.859]], "species": ["Cu", "Cu", "Cu", "Cu", "Cu", "Cu", "Cu", "Cu", "Cu", "Cu", "Cu", "Cu", "Cu", "Cu", "Cu", "Cu", "Cu", "Cu", "Ga", "Cu", "Cu", "Cu", "Cu", "Cu", "Cu", "Cu", "Ga", "Ga", "As", "As", "As", "As", "As", "Ga", "Ga", "Ga", "Ga", "Ga", "As", "As", "As", "As", "As", "Ga", "Ga", "Ga", "Ga", "Ga", "As", "As", "As", "As", "As", "Ga", "Ga", "Ga", "Ga", "Ga", "As", "As", "As", "As", "As", "Ga", "Ga", "Ga", "Ga", "Ga", "As", "As", "As", "As", "As", "Ga", "Ga", "Ga", "Ga", "Ga", "As", "As", "As", "As", "As", "Ga", "Ga", "Ga", "Ga", "Ga", "As", "As", "As", "As", "As", "Ga", "Ga", "Ga", "Ga", "Ga", "As", "As", "As", "As", "As", "Cu", "Cu", "Cu", "Cu", "Cu", "Cu", "Cu", "Cu", "Cu", "Cu", "Cu", "Cu", "Cu", "Cu", "Cu", "Cu", "Cu", "Cu", "Cu", "Cu", "Cu", "Cu", "Cu", "Cu", "Cu", "Cu", "Cu", "Cu", "Cu", "Cu", "Cu", "Cu", "Cu", "Cu", "Cu", "Cu", "Cu", "Cu", "Cu", "Cu", "Cu", "Cu", "Cu", "Cu", "Cu", "Cu", "Cu", "Cu", "Cu", "Cu", "Cu", "Cu", "Cu", "Cu", "Cu", "Cu", "Cu", "Cu", "Cu", "Cu", "Cu", "Cu", "Cu", "Cu", "Cu", "Cu", "Cu", "Cu", "Cu", "Cu", "Cu", "Cu", "Cu", "Cu", "Cu", "Cu", "Cu", "Cu", "Cu"], "cartesian_positions_angstrom": [[-3.627, 11.792, -12.655], [2.187, 6.5, -12.635], [-2.342, 9.594, -12.636], [-4.561, 8.304, -12.636], [1.26, 3.108, -12.598], [-0.929, 1.901, -12.574], [-5.428, 5.002, -12.575], [-1.151, 7.395, -12.546], [-2.098, 4.059, -12.548], [0.956, 8.687, -12.542], [-3.307, 6.191, -12.522], [0.024, 5.277, -12.525], [-4.194, 2.803, -12.521], [-4.07, 10.058, -11.012], [-2.886, 7.892, -10.813], [2.688, 8.188, -10.809], [-5.874, 3.334, -10.818], [1.739, 4.773, -10.824], [-7.216, 5.419, -10.767], [0.576, 6.963, -10.738], [-0.44, 3.575, -10.727], [-0.753, 9.102, -10.72], [-3.716, 4.51, -10.696], [-5.059, 6.657, -10.678], [-2.553, 2.266, -10.497], [-1.626, 5.815, -10.468], [-2.73, 9.924, -9.035], [2.666, 6.11, -9.005], [-2.025, 4.01, -8.807], [-1.943, 7.66, -8.539], [-6.004, 7.782, -8.564], [-6.012, 4.204, -8.512], [1.955, 8.375, -8.489], [-0.06, 3.964, -7.211], [-3.936, 4.034, -7.174], [-3.997, 7.951, -7.079], [-0.018, 0.066, -7.045], [-0.005, 8.009, -7.054], [-4.02, 2.031, -5.701], [-3.993, 5.97, -5.654], [-4.008, 10.017, -5.686], [-0.014, 2.055, -5.648], [0.008, 5.963, -5.71], [2.005, 6.015, -4.253], [-2.005, 2.005, -4.253], [-2.005, 6.015, -4.253], [-2.005, 10.024, -4.253], [-6.015, 6.015, -4.253], [2.005, 8.019, -2.835], [-2.005, 4.01, -2.835], [-2.005, 8.019, -2.835], [-6.015, 4.01, -2.835], [2.005, 4.01, -2.835], [-4.01, 8.019, -1.418], [4.01, 8.019, -1.418], [0.0, 4.01, -1.418], [0.0, 8.019, -1.418], [-4.01, 4.01, -1.418], [-4.01, 10.024, 0.0], [0.0, 2.005, 0.0], [0.0, 6.015, 0.0], [-4.01, 2.005, 0.0], [-4.01, 6.015, 0.0], [-2.005, 6.015, 1.418], [-2.005, 10.024, 1.418], [-6.015, 6.015, 1.418], [2.005, 6.015, 1.418], [-2.005, 2.005, 1.418], [-2.005, 8.019, 2.835], [-6.015, 4.01, 2.835], [2.005, 4.01, 2.835], [2.005, 8.019, 2.835], [-2.005, 4.01, 2.835], [0.0, 4.01, 4.253], [0.0, 8.019, 4.253], [-4.01, 4.01, 4.253], [-4.01, 8.019, 4.253], [0.0, 0.0, 4.253], [0.011, 6.008, 5.667], [-4.031, 2.019, 5.671], [-4.016, 6.01, 5.676], [-3.996, 10.019, 5.691], [-0.009, 2.004, 5.662], [-2.024, 2.034, 7.063], [-1.993, 6.031, 7.076], [-6.035, 5.983, 7.085], [2.01, 5.965, 7.098], [-1.996, 10.062, 7.141], [1.993, 8.022, 8.425], [-1.997, 4.036, 8.501], [-1.962, 8.026, 8.517], [-6.019, 7.94, 8.536], [-6.034, 4.054, 8.612], [-3.972, 8.002, 9.911], [0.069, 7.981, 9.92], [3.896, 8.064, 9.941], [-0.019, 3.941, 9.966], [-3.966, 4.128, 9.973], [-4.531, 9.998, 11.231], [-3.888, 2.036, 11.272], [0.128, 5.943, 11.428], [-3.561, 6.124, 11.466], [-0.341, 1.986, 11.494], [-2.208, 9.928, 11.612], [1.941, 5.196, 13.099], [-1.599, 5.967, 13.085], [-2.34, 2.525, 13.106], [-0.191, 3.857, 13.226], [-4.91, 6.921, 13.298], [-2.722, 8.139, 13.339], [2.875, 8.408, 13.334], [-6.977, 5.675, 13.352], [-3.7, 4.69, 13.376], [0.624, 7.28, 13.366], [-5.823, 3.537, 13.427], [-0.586, 9.42, 13.435], [-3.889, 10.299, 13.452], [-1.927, 4.278, 15.046], [0.192, 5.518, 15.074], [1.455, 3.419, 15.087], [-0.716, 2.16, 15.116], [-4.443, 8.591, 15.135], [1.158, 8.922, 15.133], [-3.166, 6.44, 15.133], [-1.042, 7.671, 15.14], [2.358, 6.759, 15.138], [-4.062, 3.07, 15.173], [-5.353, 5.235, 15.178], [-7.502, 3.996, 15.195], [-2.253, 9.829, 15.223], [-2.725, 8.133, 16.987], [-3.968, 10.299, 16.977], [1.894, 5.071, 16.96], [0.671, 7.212, 16.957], [-0.539, 9.377, 16.974], [-5.794, 3.525, 16.998], [-7.047, 5.708, 16.964], [2.83, 8.466, 16.979], [-2.391, 2.602, 16.963], [-3.625, 4.764, 16.965], [-4.882, 6.92, 16.968], [-0.249, 3.84, 16.945], [-1.475, 5.976, 16.942], [-2.254, 9.841, 18.794], [-7.501, 3.988, 18.793], [2.369, 6.761, 18.8], [1.143, 8.916, 18.796], [-4.094, 3.061, 18.791], [-5.339, 5.225, 18.788], [1.444, 3.375, 18.794], [-0.711, 2.14, 18.803], [-1.938, 4.296, 18.787], [-3.174, 6.449, 18.793], [-4.421, 8.612, 18.799], [0.212, 5.527, 18.795], [-1.016, 7.678, 18.789], [-5.796, 3.524, 20.61], [-7.027, 5.679, 20.614], [2.837, 8.456, 20.632], [-2.411, 2.599, 20.62], [-3.638, 4.757, 20.611], [-4.869, 6.913, 20.618], [1.914, 5.064, 20.628], [-0.253, 3.837, 20.618], [-1.487, 5.988, 20.623], [-2.715, 8.144, 20.612], [-3.944, 10.31, 20.626], [0.675, 7.222, 20.627], [-0.555, 9.382, 20.61], [-5.314, 5.218, 22.451], [1.456, 3.355, 22.428], [-0.71, 2.148, 22.427], [-1.965, 4.298, 22.457], [-3.18, 6.448, 22.463], [-4.386, 8.595, 22.451], [2.381, 6.752, 22.441], [0.197, 5.518, 22.446], [-1.036, 7.684, 22.442], [-2.232, 9.84, 22.437], [-7.462, 4.0, 22.453], [1.118, 8.93, 22.449], [-4.115, 3.067, 22.444]]}, "structure_relaxed_in_r2scan": {"lattice_angstrom": [[4.01, 8.019, 0.0], [-8.019, 4.01, 0.0], [-1.557, 0.746, 36.839]], "species": ["Cu", "Cu", "Cu", "Cu", "Cu", "Cu", "Cu", "Cu", "Cu", "Cu", "Cu", "Cu", "Cu", "Cu", "Cu", "Cu", "Cu", "Cu", "Ga", "Cu", "Cu", "Cu", "Cu", "Cu", "Cu", "Cu", "Ga", "Ga", "As", "As", "As", "As", "As", "Ga", "Ga", "Ga", "Ga", "Ga", "As", "As", "As", "As", "As", "Ga", "Ga", "Ga", "Ga", "Ga", "As", "As", "As", "As", "As", "Ga", "Ga", "Ga", "Ga", "Ga", "As", "As", "As", "As", "As", "Ga", "Ga", "Ga", "Ga", "Ga", "As", "As", "As", "As", "As", "Ga", "Ga", "Ga", "Ga", "Ga", "As", "As", "As", "As", "As", "Ga", "Ga", "Ga", "Ga", "Ga", "As", "As", "As", "As", "As", "Ga", "Ga", "Ga", "Ga", "Ga", "As", "As", "As", "As", "As", "Cu", "Cu", "Cu", "Cu", "Cu", "Cu", "Cu", "Cu", "Cu", "Cu", "Cu", "Cu", "Cu", "Cu", "Cu", "Cu", "Cu", "Cu", "Cu", "Cu", "Cu", "Cu", "Cu", "Cu", "Cu", "Cu", "Cu", "Cu", "Cu", "Cu", "Cu", "Cu", "Cu", "Cu", "Cu", "Cu", "Cu", "Cu", "Cu", "Cu", "Cu", "Cu", "Cu", "Cu", "Cu", "Cu", "Cu", "Cu", "Cu", "Cu", "Cu", "Cu", "Cu", "Cu", "Cu", "Cu", "Cu", "Cu", "Cu", "Cu", "Cu", "Cu", "Cu", "Cu", "Cu", "Cu", "Cu", "Cu", "Cu", "Cu", "Cu", "Cu", "Cu", "Cu", "Cu", "Cu", "Cu", "Cu", "Cu"], "cartesian_positions_angstrom": [[-3.632, 11.781, -12.655], [2.195, 6.486, -12.634], [-2.341, 9.592, -12.633], [-4.55, 8.294, -12.632], [1.268, 3.1, -12.603], [-0.922, 1.897, -12.565], [-5.425, 4.99, -12.587], [-1.147, 7.389, -12.539], [-2.094, 4.048, -12.528], [0.961, 8.672, -12.543], [-3.301, 6.18, -12.519], [0.023, 5.27, -12.517], [-4.19, 2.795, -12.514], [-4.065, 10.051, -11.005], [-2.894, 7.899, -10.803], [2.693, 8.165, -10.816], [-5.879, 3.334, -10.83], [1.744, 4.762, -10.834], [-7.22, 5.424, -10.769], [0.573, 6.957, -10.728], [-0.43, 3.581, -10.71], [-0.747, 9.104, -10.722], [-3.72, 4.497, -10.685], [-5.041, 6.642, -10.7], [-2.554, 2.241, -10.484], [-1.621, 5.835, -10.463], [-2.701, 9.932, -9.035], [2.645, 6.11, -9.018], [-2.035, 4.013, -8.825], [-1.944, 7.672, -8.527], [-5.995, 7.776, -8.567], [-6.045, 4.224, -8.501], [1.956, 8.382, -8.489], [-0.061, 3.988, -7.226], [-3.943, 4.033, -7.186], [-3.99, 7.959, -7.073], [-0.031, 0.085, -7.03], [-0.002, 8.015, -7.053], [-4.016, 2.037, -5.696], [-4.001, 5.973, -5.654], [-4.01, 10.026, -5.672], [-0.013, 2.076, -5.644], [0.004, 5.973, -5.704], [2.005, 6.015, -4.253], [-2.005, 2.005, -4.253], [-2.005, 6.015, -4.253], [-2.005, 10.024, -4.253], [-6.015, 6.015, -4.253], [2.005, 8.019, -2.835], [-2.005, 4.01, -2.835], [-2.005, 8.019, -2.835], [-6.015, 4.01, -2.835], [2.005, 4.01, -2.835], [-4.01, 8.019, -1.418], [4.01, 8.019, -1.418], [0.0, 4.01, -1.418], [0.0, 8.019, -1.418], [-4.01, 4.01, -1.418], [-4.01, 10.024, 0.0], [0.0, 2.005, 0.0], [0.0, 6.015, 0.0], [-4.01, 2.005, 0.0], [-4.01, 6.015, 0.0], [-2.005, 6.015, 1.418], [-2.005, 10.024, 1.418], [-6.015, 6.015, 1.418], [2.005, 6.015, 1.418], [-2.005, 2.005, 1.418], [-2.005, 8.019, 2.835], [-6.015, 4.01, 2.835], [2.005, 4.01, 2.835], [2.005, 8.019, 2.835], [-2.005, 4.01, 2.835], [0.0, 4.01, 4.253], [0.0, 8.019, 4.253], [-4.01, 4.01, 4.253], [-4.01, 8.019, 4.253], [0.0, 0.0, 4.253], [0.012, 6.006, 5.664], [-4.032, 2.017, 5.668], [-4.013, 6.009, 5.674], [-3.988, 10.016, 5.689], [-0.007, 2.001, 5.658], [-2.024, 2.022, 7.058], [-1.991, 6.017, 7.076], [-6.033, 5.979, 7.082], [2.017, 5.961, 7.091], [-1.99, 10.047, 7.147], [2.003, 8.012, 8.419], [-1.994, 4.018, 8.495], [-1.951, 8.003, 8.518], [-6.015, 7.943, 8.524], [-6.031, 4.045, 8.598], [-3.97, 7.982, 9.911], [0.086, 7.956, 9.933], [3.906, 8.051, 9.953], [-0.014, 3.926, 9.962], [-3.964, 4.114, 9.971], [-4.52, 9.977, 11.224], [-3.901, 2.017, 11.263], [0.122, 5.915, 11.442], [-3.563, 6.098, 11.464], [-0.351, 1.975, 11.498], [-2.209, 9.934, 11.615], [1.958, 5.183, 13.091], [-1.603, 5.973, 13.098], [-2.349, 2.529, 13.099], [-0.192, 3.86, 13.229], [-4.898, 6.928, 13.295], [-2.711, 8.147, 13.35], [2.884, 8.405, 13.335], [-6.954, 5.675, 13.336], [-3.704, 4.686, 13.39], [0.632, 7.286, 13.363], [-5.822, 3.544, 13.437], [-0.591, 9.425, 13.441], [-3.88, 10.303, 13.459], [-1.921, 4.282, 15.056], [0.197, 5.524, 15.072], [1.458, 3.423, 15.088], [-0.712, 2.165, 15.108], [-4.44, 8.592, 15.138], [1.162, 8.928, 15.138], [-3.162, 6.444, 15.132], [-1.036, 7.67, 15.144], [2.363, 6.763, 15.144], [-4.06, 3.071, 15.18], [-5.352, 5.243, 15.184], [-7.501, 4.003, 15.195], [-2.248, 9.837, 15.234], [-2.726, 8.141, 16.993], [-3.965, 10.302, 16.973], [1.891, 5.078, 16.96], [0.673, 7.22, 16.96], [-0.538, 9.381, 16.98], [-5.792, 3.534, 17.001], [-7.049, 5.712, 16.964], [2.836, 8.473, 16.98], [-2.387, 2.605, 16.965], [-3.624, 4.771, 16.966], [-4.877, 6.923, 16.97], [-0.243, 3.843, 16.95], [-1.472, 5.982, 16.945], [-2.252, 9.85, 18.791], [-7.501, 3.996, 18.783], [2.369, 6.767, 18.792], [1.147, 8.925, 18.791], [-4.097, 3.07, 18.783], [-5.337, 5.238, 18.789], [1.445, 3.384, 18.788], [-0.713, 2.151, 18.807], [-1.936, 4.302, 18.777], [-3.173, 6.453, 18.794], [-4.424, 8.616, 18.792], [0.212, 5.537, 18.801], [-1.018, 7.68, 18.782], [-5.795, 3.539, 20.614], [-7.028, 5.691, 20.604], [2.836, 8.467, 20.622], [-2.42, 2.612, 20.613], [-3.642, 4.767, 20.596], [-4.866, 6.927, 20.619], [1.91, 5.074, 20.62], [-0.254, 3.846, 20.609], [-1.492, 5.996, 20.624], [-2.718, 8.156, 20.608], [-3.942, 10.319, 20.61], [0.673, 7.234, 20.617], [-0.558, 9.391, 20.598], [-5.319, 5.238, 22.443], [1.45, 3.376, 22.41], [-0.712, 2.164, 22.413], [-1.971, 4.312, 22.444], [-3.185, 6.463, 22.452], [-4.391, 8.616, 22.444], [2.378, 6.769, 22.421], [0.194, 5.534, 22.44], [-1.041, 7.698, 22.424], [-2.242, 9.852, 22.424], [-7.469, 4.014, 22.441], [1.115, 8.946, 22.436], [-4.12, 3.082, 22.439]]}}, {"contact_face": "(100)", "contact_strains_percent": [-1.7, -1.7], "area_angstrom2": 80.4, "formula": "As40Cu107Ga41", "electron_barrier_eV": 0.7, "hole_barrier_eV": 0.52, "interface_energy_J_per_m2": 1.29, "k_mesh": [4, 4, 1], "largest_force_eV_per_angstrom": 0.029, "relaxation_settled": true, "thickest_mixed_layer_angstrom": 2.0, "contact_atoms": 107, "contact_atoms_over_3.6_angstrom_from_the_semiconductors": 69, "structure_from_the_learned_potential": {"lattice_angstrom": [[4.01, 8.019, 0.0], [-8.019, 4.01, 0.0], [0.415, -2.46, 38.127]], "species": ["Cu", "Cu", "Cu", "Cu", "Cu", "Cu", "Cu", "Cu", "Cu", "Cu", "Cu", "Cu", "Cu", "Cu", "Cu", "Ga", "Ga", "Cu", "Cu", "Cu", "Cu", "Cu", "Cu", "Cu", "Cu", "Cu", "Cu", "Cu", "Ga", "Cu", "Ga", "Ga", "Ga", "As", "As", "As", "As", "As", "Ga", "Ga", "Ga", "Ga", "Ga", "As", "As", "As", "As", "As", "Ga", "Ga", "Ga", "Ga", "Ga", "As", "As", "As", "As", "As", "Ga", "Ga", "Ga", "Ga", "Ga", "As", "As", "As", "As", "As", "Ga", "Ga", "Ga", "Ga", "Ga", "As", "As", "As", "As", "As", "Ga", "Ga", "Ga", "Ga", "Ga", "As", "As", "As", "As", "As", "Ga", "Ga", "Ga", "Ga", "Ga", "As", "As", "As", "As", "As", "Ga", "Ga", "Ga", "Ga", "Ga", "As", "As", "As", "As", "As", "Cu", "Cu", "Cu", "Cu", "Cu", "Cu", "Cu", "Cu", "Cu", "Cu", "Cu", "Cu", "Cu", "Cu", "Cu", "Cu", "Cu", "Cu", "Cu", "Cu", "Cu", "Cu", "Cu", "Cu", "Cu", "Cu", "Cu", "Cu", "Cu", "Cu", "Cu", "Cu", "Cu", "Cu", "Cu", "Cu", "Cu", "Cu", "Cu", "Cu", "Cu", "Cu", "Cu", "Cu", "Cu", "Cu", "Cu", "Cu", "Cu", "Cu", "Cu", "Cu", "Cu", "Cu", "Cu", "Cu", "Cu", "Cu", "Cu", "Cu", "Cu", "Cu", "Cu", "Cu", "Cu", "Cu", "Cu", "Cu", "Cu", "Cu", "Cu", "Cu", "Cu", "Cu", "Cu", "Cu", "Cu", "Cu", "Cu", "Cu"], "cartesian_positions_angstrom": [[0.432, 4.187, -13.78], [-1.72, 1.395, -13.778], [0.733, 1.707, -13.792], [-4.825, 6.051, -13.782], [-2.354, 6.345, -13.761], [-4.505, 3.589, -13.751], [-2.033, 3.868, -13.755], [-0.191, 9.091, -13.757], [0.115, 6.68, -13.752], [-2.995, 11.279, -13.738], [-2.67, 8.798, -13.728], [-5.096, 8.513, -13.723], [2.593, 6.971, -13.717], [-3.102, 2.461, -11.978], [1.49, 5.614, -11.959], [-1.505, 10.214, -11.937], [-0.963, 5.273, -11.908], [-5.922, 4.668, -11.94], [-6.198, 7.147, -11.948], [-0.614, 2.77, -11.913], [-3.455, 4.924, -11.899], [-3.714, 7.377, -11.898], [-0.361, 0.351, -11.883], [1.196, 8.068, -11.864], [-1.286, 7.724, -11.838], [-4.021, 9.894, -11.81], [0.373, 4.268, -10.134], [0.786, 1.738, -10.068], [-4.806, 6.085, -10.034], [-2.318, 6.056, -9.983], [-1.843, 1.913, -9.957], [2.549, 5.993, -9.82], [-2.701, 9.959, -9.71], [-2.012, 4.046, -8.662], [-6.074, 4.064, -8.624], [-1.997, 7.927, -8.582], [-5.92, 7.899, -8.481], [2.019, 7.986, -8.485], [-4.0, 3.996, -7.156], [-0.032, 8.024, -7.114], [-0.061, 3.996, -7.116], [-8.008, 4.07, -7.062], [-3.882, 7.999, -7.011], [-4.015, 2.008, -5.697], [-4.011, 5.97, -5.67], [-4.0, 10.046, -5.671], [-0.003, 2.032, -5.653], [0.002, 6.012, -5.697], [2.005, 6.015, -4.253], [-2.005, 2.005, -4.253], [-2.005, 6.015, -4.253], [-2.005, 10.024, -4.253], [-6.015, 6.015, -4.253], [2.005, 8.019, -2.835], [-2.005, 4.01, -2.835], [-2.005, 8.019, -2.835], [-6.015, 4.01, -2.835], [2.005, 4.01, -2.835], [-4.01, 8.019, -1.418], [4.01, 8.019, -1.418], [0.0, 4.01, -1.418], [0.0, 8.019, -1.418], [-4.01, 4.01, -1.418], [-4.01, 10.024, 0.0], [0.0, 2.005, 0.0], [0.0, 6.015, 0.0], [-4.01, 2.005, 0.0], [-4.01, 6.015, 0.0], [-2.005, 6.015, 1.418], [-2.005, 10.024, 1.418], [-6.015, 6.015, 1.418], [2.005, 6.015, 1.418], [-2.005, 2.005, 1.418], [-2.005, 8.019, 2.835], [-6.015, 4.01, 2.835], [2.005, 4.01, 2.835], [2.005, 8.019, 2.835], [-2.005, 4.01, 2.835], [0.0, 4.01, 4.253], [0.0, 8.019, 4.253], [-4.01, 4.01, 4.253], [-4.01, 8.019, 4.253], [0.0, 0.0, 4.253], [-0.005, 6.015, 5.664], [-4.005, 2.003, 5.662], [-4.023, 6.022, 5.684], [-4.007, 10.022, 5.677], [0.011, 1.995, 5.684], [-2.007, 1.967, 7.081], [-2.007, 6.05, 7.082], [1.994, 5.992, 7.08], [-1.989, 10.053, 7.084], [-6.016, 6.01, 7.137], [-2.015, 4.008, 8.433], [1.978, 7.967, 8.511], [-1.988, 8.071, 8.517], [1.968, 4.018, 8.568], [-5.994, 3.994, 8.576], [-3.994, 8.081, 9.923], [3.98, 7.997, 9.925], [-3.936, 4.025, 9.949], [-0.101, 4.02, 9.949], [-0.002, 7.989, 9.995], [-3.75, 6.065, 11.321], [-0.182, 1.98, 11.344], [-3.41, 2.014, 11.362], [-0.363, 5.971, 11.425], [-4.075, 10.037, 11.483], [-1.71, 10.134, 11.639], [-6.005, 6.887, 11.631], [-2.173, 6.326, 13.157], [-1.666, 1.451, 13.254], [0.544, 4.252, 13.313], [-4.421, 3.55, 13.373], [-5.036, 8.519, 13.381], [2.679, 6.965, 13.401], [-1.941, 3.882, 13.425], [-0.133, 9.11, 13.458], [-2.589, 8.798, 13.471], [-2.886, 11.298, 13.461], [-7.174, 5.744, 13.472], [-4.678, 6.027, 13.486], [0.278, 6.687, 13.514], [1.326, 8.076, 15.208], [-3.304, 4.954, 15.211], [-1.188, 7.727, 15.214], [-0.87, 5.266, 15.214], [-0.267, 0.354, 15.215], [-3.617, 7.422, 15.228], [-5.791, 4.644, 15.219], [-6.099, 7.154, 15.213], [-0.558, 2.826, 15.216], [-3.007, 2.504, 15.231], [1.616, 5.579, 15.26], [-1.484, 10.208, 15.267], [-3.961, 9.896, 15.277], [-4.71, 6.04, 17.035], [-5.02, 8.505, 17.077], [-1.937, 3.888, 17.077], [-2.244, 6.345, 17.054], [-2.552, 8.816, 17.076], [-2.872, 11.298, 17.067], [-7.181, 5.747, 17.034], [0.523, 4.198, 17.06], [0.214, 6.666, 17.04], [-0.079, 9.126, 17.048], [-4.399, 3.577, 17.062], [2.682, 6.982, 17.075], [-1.624, 1.43, 17.061], [-3.632, 7.425, 18.884], [-3.942, 9.902, 18.893], [-0.856, 5.279, 18.89], [-1.162, 7.741, 18.882], [-1.471, 10.209, 18.886], [-5.793, 4.663, 18.876], [-6.101, 7.119, 18.879], [1.604, 5.583, 18.885], [1.297, 8.052, 18.883], [-3.016, 2.494, 18.892], [-3.329, 4.968, 18.887], [-0.239, 0.35, 18.886], [-0.544, 2.807, 18.892], [-2.55, 8.815, 20.71], [-2.86, 11.292, 20.706], [0.219, 6.664, 20.715], [-0.086, 9.125, 20.72], [-4.405, 3.577, 20.706], [-4.714, 6.047, 20.715], [-5.02, 8.504, 20.704], [2.687, 6.974, 20.703], [-1.628, 1.417, 20.719], [-1.935, 3.886, 20.704], [-2.246, 6.358, 20.713], [-7.175, 5.74, 20.719], [0.537, 4.193, 20.712], [-1.476, 10.204, 22.53], [-5.784, 4.663, 22.534], [1.296, 8.044, 22.548], [-3.012, 2.501, 22.537], [-3.322, 4.967, 22.528], [-3.632, 7.432, 22.552], [-3.943, 9.888, 22.517], [-0.241, 0.333, 22.533], [-0.543, 2.814, 22.536], [-0.863, 5.274, 22.529], [-1.173, 7.739, 22.564], [-6.085, 7.132, 22.563], [1.619, 5.578, 22.524]]}, "structure_relaxed_in_r2scan": {"lattice_angstrom": [[4.01, 8.019, 0.0], [-8.019, 4.01, 0.0], [0.41, -2.445, 38.107]], "species": ["Cu", "Cu", "Cu", "Cu", "Cu", "Cu", "Cu", "Cu", "Cu", "Cu", "Cu", "Cu", "Cu", "Cu", "Cu", "Ga", "Ga", "Cu", "Cu", "Cu", "Cu", "Cu", "Cu", "Cu", "Cu", "Cu", "Cu", "Cu", "Ga", "Cu", "Ga", "Ga", "Ga", "As", "As", "As", "As", "As", "Ga", "Ga", "Ga", "Ga", "Ga", "As", "As", "As", "As", "As", "Ga", "Ga", "Ga", "Ga", "Ga", "As", "As", "As", "As", "As", "Ga", "Ga", "Ga", "Ga", "Ga", "As", "As", "As", "As", "As", "Ga", "Ga", "Ga", "Ga", "Ga", "As", "As", "As", "As", "As", "Ga", "Ga", "Ga", "Ga", "Ga", "As", "As", "As", "As", "As", "Ga", "Ga", "Ga", "Ga", "Ga", "As", "As", "As", "As", "As", "Ga", "Ga", "Ga", "Ga", "Ga", "As", "As", "As", "As", "As", "Cu", "Cu", "Cu", "Cu", "Cu", "Cu", "Cu", "Cu", "Cu", "Cu", "Cu", "Cu", "Cu", "Cu", "Cu", "Cu", "Cu", "Cu", "Cu", "Cu", "Cu", "Cu", "Cu", "Cu", "Cu", "Cu", "Cu", "Cu", "Cu", "Cu", "Cu", "Cu", "Cu", "Cu", "Cu", "Cu", "Cu", "Cu", "Cu", "Cu", "Cu", "Cu", "Cu", "Cu", "Cu", "Cu", "Cu", "Cu", "Cu", "Cu", "Cu", "Cu", "Cu", "Cu", "Cu", "Cu", "Cu", "Cu", "Cu", "Cu", "Cu", "Cu", "Cu", "Cu", "Cu", "Cu", "Cu", "Cu", "Cu", "Cu", "Cu", "Cu", "Cu", "Cu", "Cu", "Cu", "Cu", "Cu", "Cu", "Cu"], "cartesian_positions_angstrom": [[0.432, 4.173, -13.774], [-1.719, 1.388, -13.77], [0.739, 1.702, -13.779], [-4.829, 6.053, -13.771], [-2.358, 6.34, -13.76], [-4.502, 3.598, -13.75], [-2.034, 3.856, -13.749], [-0.185, 9.08, -13.755], [0.117, 6.671, -13.771], [-2.998, 11.276, -13.742], [-2.671, 8.791, -13.719], [-5.096, 8.51, -13.713], [2.59, 6.965, -13.721], [-3.109, 2.468, -11.963], [1.477, 5.614, -11.962], [-1.513, 10.204, -11.968], [-0.971, 5.25, -11.926], [-5.92, 4.656, -11.94], [-6.198, 7.149, -11.94], [-0.612, 2.751, -11.912], [-3.458, 4.933, -11.894], [-3.705, 7.392, -11.874], [-0.361, 0.336, -11.871], [1.203, 8.061, -11.864], [-1.268, 7.707, -11.843], [-4.041, 9.892, -11.807], [0.354, 4.275, -10.13], [0.784, 1.725, -10.07], [-4.8, 6.074, -10.038], [-2.284, 6.075, -9.988], [-1.835, 1.897, -9.965], [2.536, 6.008, -9.832], [-2.676, 9.999, -9.732], [-2.017, 4.041, -8.661], [-6.08, 4.077, -8.581], [-2.009, 7.95, -8.573], [-5.922, 7.91, -8.485], [2.011, 7.988, -8.464], [-4.009, 3.995, -7.15], [-0.044, 8.024, -7.112], [-0.051, 4.009, -7.122], [-8.013, 4.073, -7.044], [-3.886, 8.002, -7.009], [-4.015, 2.006, -5.688], [-4.01, 5.973, -5.662], [-4.003, 10.045, -5.662], [-0.005, 2.045, -5.645], [-0.0, 6.017, -5.69], [2.005, 6.015, -4.253], [-2.005, 2.005, -4.253], [-2.005, 6.015, -4.253], [-2.005, 10.024, -4.253], [-6.015, 6.015, -4.253], [2.005, 8.019, -2.835], [-2.005, 4.01, -2.835], [-2.005, 8.019, -2.835], [-6.015, 4.01, -2.835], [2.005, 4.01, -2.835], [-4.01, 8.019, -1.418], [4.01, 8.019, -1.418], [0.0, 4.01, -1.418], [0.0, 8.019, -1.418], [-4.01, 4.01, -1.418], [-4.01, 10.024, 0.0], [0.0, 2.005, 0.0], [0.0, 6.015, 0.0], [-4.01, 2.005, 0.0], [-4.01, 6.015, 0.0], [-2.005, 6.015, 1.418], [-2.005, 10.024, 1.418], [-6.015, 6.015, 1.418], [2.005, 6.015, 1.418], [-2.005, 2.005, 1.418], [-2.005, 8.019, 2.835], [-6.015, 4.01, 2.835], [2.005, 4.01, 2.835], [2.005, 8.019, 2.835], [-2.005, 4.01, 2.835], [0.0, 4.01, 4.253], [0.0, 8.019, 4.253], [-4.01, 4.01, 4.253], [-4.01, 8.019, 4.253], [0.0, 0.0, 4.253], [0.0, 6.016, 5.659], [-4.006, 2.003, 5.657], [-4.027, 6.024, 5.681], [-4.003, 10.023, 5.674], [0.014, 1.994, 5.683], [-2.007, 1.966, 7.076], [-2.005, 6.045, 7.071], [1.999, 5.991, 7.078], [-1.984, 10.042, 7.084], [-6.015, 6.012, 7.141], [-2.016, 4.007, 8.419], [1.982, 7.967, 8.505], [-1.982, 8.058, 8.508], [1.968, 4.023, 8.563], [-5.99, 3.989, 8.56], [-3.986, 8.087, 9.931], [3.989, 7.968, 9.927], [-3.932, 4.016, 9.947], [-0.109, 4.0, 9.947], [0.001, 7.986, 10.002], [-3.746, 6.052, 11.309], [-0.154, 1.959, 11.32], [-3.4, 2.01, 11.369], [-0.37, 5.952, 11.437], [-4.05, 10.03, 11.497], [-1.696, 10.14, 11.659], [-6.002, 6.905, 11.642], [-2.182, 6.334, 13.163], [-1.668, 1.451, 13.24], [0.534, 4.234, 13.33], [-4.417, 3.562, 13.38], [-5.042, 8.521, 13.377], [2.674, 6.963, 13.389], [-1.947, 3.888, 13.426], [-0.134, 9.109, 13.468], [-2.587, 8.798, 13.477], [-2.88, 11.296, 13.467], [-7.178, 5.74, 13.467], [-4.684, 6.027, 13.486], [0.273, 6.676, 13.524], [1.328, 8.069, 15.208], [-3.311, 4.956, 15.22], [-1.194, 7.725, 15.218], [-0.876, 5.265, 15.228], [-0.269, 0.354, 15.209], [-3.62, 7.424, 15.227], [-5.793, 4.646, 15.23], [-6.102, 7.155, 15.219], [-0.561, 2.826, 15.219], [-3.009, 2.503, 15.23], [1.614, 5.575, 15.264], [-1.481, 10.215, 15.273], [-3.962, 9.897, 15.272], [-4.716, 6.043, 17.041], [-5.02, 8.507, 17.073], [-1.94, 3.888, 17.074], [-2.25, 6.349, 17.059], [-2.556, 8.821, 17.071], [-2.876, 11.3, 17.068], [-7.182, 5.745, 17.036], [0.523, 4.195, 17.065], [0.214, 6.667, 17.044], [-0.081, 9.126, 17.049], [-4.399, 3.58, 17.073], [2.682, 6.978, 17.07], [-1.629, 1.428, 17.053], [-3.635, 7.429, 18.876], [-3.944, 9.904, 18.894], [-0.86, 5.282, 18.885], [-1.164, 7.744, 18.873], [-1.473, 10.21, 18.881], [-5.794, 4.663, 18.874], [-6.106, 7.122, 18.876], [1.604, 5.586, 18.883], [1.298, 8.052, 18.876], [-3.019, 2.494, 18.888], [-3.329, 4.974, 18.888], [-0.244, 0.353, 18.879], [-0.548, 2.807, 18.885], [-2.551, 8.818, 20.703], [-2.864, 11.297, 20.699], [0.219, 6.67, 20.707], [-0.089, 9.131, 20.709], [-4.407, 3.582, 20.704], [-4.714, 6.053, 20.706], [-5.024, 8.508, 20.7], [2.687, 6.978, 20.695], [-1.63, 1.418, 20.715], [-1.942, 3.886, 20.694], [-2.246, 6.365, 20.707], [-7.18, 5.746, 20.708], [0.529, 4.198, 20.707], [-1.483, 10.213, 22.514], [-5.787, 4.678, 22.52], [1.295, 8.05, 22.538], [-3.017, 2.505, 22.528], [-3.322, 4.977, 22.521], [-3.634, 7.436, 22.535], [-3.945, 9.892, 22.508], [-0.237, 0.337, 22.528], [-0.55, 2.816, 22.523], [-0.871, 5.284, 22.518], [-1.17, 7.749, 22.553], [-6.094, 7.133, 22.547], [1.614, 5.586, 22.516]]}}], "notes_on_the_results": {"notes": ["in cells 1 and 2 the two interfaces together are rich in the semiconductor's anions, as the search could choose among a face's endings and add atoms; a real contact with fewer to draw on could have another barrier", "the chemical potentials given are in the middle of the range that the two crystals allow; the search could add or remove atoms at those, as if from a reservoir, and the interface energy includes what that gained; had the two crystals been their only source, with pure elements left over, the same cells would give about 1.4 J/m², or less if those elements reacted in turn", "in 1 of its 4 cells the two crystals have mixed, so the interface isn't abrupt: the barrier there is that of the mixed layer found, and not of the contact's own crystal and face, and the interface energy includes the heat of that reaction, as far as this thin cell and short search let it go", "the calculated gap is 0.2 to 0.4 eV narrower than the measured one"]}, "run_times": ["structure search with the learned potential PET-MAD, 4 runs (151 to 192 atoms): 480 to 892 s each on 16 vCPUs (AMD EPYC, Intel Xeon).", "r²SCAN relaxation in our DFT code, 4 runs (151 to 192 atoms): 248 to 613 s each on 16 vCPUs (AMD EPYC, Intel Xeon).", "r²SCAN single point in our DFT code (151 atoms): 518 s on 60 vCPUs (AMD EPYC).", "r²SCAN single point in our DFT code, 3 runs (182 to 192 atoms): 315 to 602 s each on 60 vCPUs (AMD EPYC)."]}